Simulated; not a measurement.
{"formula": "Ga7AlAs8", "space_group": "F-43m", "property": "a dopant's or impurity's charge states, levels and formation energy", "of": {"defect": "P on Al's site"}, "series": ["Guests on Al's site in Ga7AlAs8 (F-43m)", "P on Al's site in different crystals"], "results": {"r²SCAN": {"method": {"name": "r²SCAN supercell at one k-point, searched from several starting structures in PBEsol, corrected for its size, and set against HSE06's band edges, with the energies of the states that are stable or nearly so from a larger supercell of 128 atoms at four k-points", "program": "VASP 6.6.1 for the supercells and the alignment of the band edges, and our DFT code for the host's permittivities, gap in HSE06 and competing phases, with our own scripts for the search, the relaxations and the size correction", "known_error": "As it's run here, against 16 measured levels of s and p elements on a site (12 in Si or Ge), this method was 0.09 eV off on average, or 7% of the gap (34% at worst), where guessing mid-gap is 31% off. That passed our mark. It gave no value for 2 more. The tests of the method as it's run here weren't blind: the calculation, and our rules for which values count, were refined after results on those cases had been seen, though nothing was fitted to them. Formation energies were checked only for 8 interstitial 3d metals in Si, and were 0.43 eV (16%) from measured ones on average, and mostly too low.", "formation_energies": "They are VASP's, all lowered by 0.01 eV, which is our DFT code's difference from it on single points at a charge of +1, each with its own elements. That is because VASP's PAW files here are lighter."}, "values": {"host_band_gap_in_HSE06_eV": 1.48, "stable_charges": [2, 1, 0], "transition_levels": [{"charges": "+2/+1", "above_valence_band_eV": 0.61, "below_conduction_band_eV": 0.87}, {"charges": "+1/0", "above_valence_band_eV": 1.0, "below_conduction_band_eV": 0.48}], "formation_energy_with_fermi_level_at_valence_band_top_eV": {"+2": 0.69, "+1": 1.3, "0": 2.31, "-1": 3.83}, "formation_energy_with_fermi_level_in_mid_gap_eV": 2.05, "growth_for_these_energies": {"favours_the_defect": "most", "chemical_potentials_from_elements_at_0_K_eV": {"P": -0.24, "Al": -1.25}, "in_equilibrium_with": ["elemental As", "solid AlAs from the Materials Project", "solid AlP from the Materials Project"]}, "unpaired_electrons": {"+2": 0, "+1": 1, "0": 0}, "capture_of_a_carrier": {"check_of_the_relaxation_energy": {"method": "r²SCAN in VASP, on its own structures, corrected for each cell's size", "in_the_first_supercell_at_one_k_point_eV": 0.2, "in_128_atoms_with_four_k_points_eV": 0.19}, "charge_before": 2, "captures": "electron", "zero_phonon_line_eV": 0.87, "relaxation_energy_eV": 0.2, "mean_phonon_energy_meV": 22, "huang_rhys_factor": 8.9, "classical_barrier_to_nonradiative_capture_eV": 0.57, "emission_peak_if_radiative_eV": 0.67, "emission_width_at_300_K_eV": 0.25}}, "bader_charges": {"method": "Bader's partition of r²SCAN's density in our DFT code, on VASP's structures and spins, in units of e. They are usually much smaller than formal charges.", "by_the_cell's_charge": {"+2": {"guest": -0.12, "atom_that_it_replaces": 2.1, "nearest_neighbours": [{"element": "As", "count": 4, "mean_charge": -0.42, "in_the_perfect_crystal": -1.11}]}, "+1": {"guest": -0.04, "atom_that_it_replaces": 2.1, "nearest_neighbours": [{"element": "As", "count": 4, "mean_charge": -0.49, "in_the_perfect_crystal": -1.11}]}, "0": {"guest": 0.03, "atom_that_it_replaces": 2.1, "nearest_neighbours": [{"element": "As", "count": 4, "mean_charge": -0.57, "in_the_perfect_crystal": -1.11}]}}}, "second_code": {"method": "Our DFT code repeated the stable states in r²SCAN as single points on VASP's structures and spins, with its own PAW files and its own energies of the elements. It then searched each for a lower electronic state, with the spin free and the atoms held. The structures, the band edges, any change in a larger supercell and any hydrogen-like estimate are taken from the first calculation, so those aren't checked.", "levels_above_valence_band": {"(+2/+1)": {"VASP_eV": 0.61, "dft_eV": 0.62, "difference_as_percent_of_the_gap": 0.9}, "(+1/0)": {"VASP_eV": 1.0, "dft_eV": 1.0, "difference_as_percent_of_the_gap": 0.1}}, "formation_energy_from_the_elements_in_mid_gap": {"VASP_eV": 3.06, "dft_eV": 3.05, "difference_as_percent": -0.3}, "search_by_charge": {"+2": "It found no state more than 0.05 eV lower.", "+1": "It found no state more than 0.05 eV lower.", "0": "It found no state more than 0.05 eV lower."}}, "g0w0": {"method": "Our DFT code ran G₀W₀ from r²SCAN, without spin–orbit coupling, on the host's own cell, with a k-mesh of 2×2×2, and on the defect's closed shells, with the supercell's 64 sites and one k-point. A closed shell's quasiparticle gives the level with the atoms held, and our own code corrects that for the cell's size, taking its charge as a point. VASP's energy of the relaxation that follows is added where an electron leaves, and subtracted where one arrives. A level that takes several electrons at once is the mean of its steps. These levels weren't converged in the cell's size or checked against measurements, and a d or f level can depend strongly on the functional from which G₀W₀ starts.", "host's_gap_eV": 1.55, "levels": {"(+2/+1)": {"r²SCAN's_level_as_percent_of_HSE06's_gap": 41, "G₀W₀'s_level_above_its_valence_band_eV": 0.74, "as_percent_of_its_gap": 48, "steps": [{"from_charge": 2, "to_charge": 1, "G₀W₀'s_level_with_the_atoms_held_eV": 0.89, "r²SCAN's_relaxation_energy_eV": 0.2, "change_in_a_larger_supercell_eV": 0.04}]}, "(+1/0)": {"r²SCAN's_level_as_percent_of_HSE06's_gap": 67, "G₀W₀'s_level_above_its_valence_band_eV": 1.05, "as_percent_of_its_gap": 68, "steps": [{"from_charge": 0, "to_charge": 1, "G₀W₀'s_level_with_the_atoms_held_eV": 0.76, "r²SCAN's_relaxation_energy_eV": 0.18, "change_in_a_larger_supercell_eV": 0.1}]}}}}, "HSE06": {"method": {"name": "HSE06 supercell at one k-point, with the atoms relaxed from where r²SCAN left them after a search in PBEsol, and corrected for its size, with r²SCAN's changes of energy in a larger supercell of 128 atoms at four k-points", "program": "Our DFT code, after the semilocal runs in VASP 6.6.1, with our own scripts for the search, the relaxations and the size correction", "known_error": "As it's run here, against 18 measured levels of s and p elements on a site (13 in Si or Ge), this method was 0.08 eV off on average, or 9% of the gap (36% at worst), and mostly too high, where guessing mid-gap is 32% off. That passed our mark. The tests of the method as it's run here weren't blind: the calculation, and our rules for which values count, were refined after results on those cases had been seen, though nothing was fitted to them."}, "values": {"host_band_gap_eV": 1.48, "stable_charges": [2, 1, 0], "transition_levels": [{"charges": "+2/+1", "above_valence_band_eV": 0.74, "below_conduction_band_eV": 0.75}, {"charges": "+1/0", "above_valence_band_eV": 1.07, "below_conduction_band_eV": 0.42}], "capture_of_a_carrier": {"check_of_the_relaxation_energy": {"method": "r²SCAN in VASP, on its own structures, corrected for each cell's size", "in_the_first_supercell_at_one_k_point_eV": 0.2, "in_128_atoms_with_four_k_points_eV": 0.19}, "charge_before": 2, "captures": "electron", "zero_phonon_line_eV": 0.75, "relaxation_energy_eV": 0.2, "mean_phonon_energy_meV": 23, "huang_rhys_factor": 8.6, "classical_barrier_to_nonradiative_capture_eV": 0.37, "emission_peak_if_radiative_eV": 0.54, "emission_width_at_300_K_eV": 0.25}}, "second_code": {"method": "For a random sample, VASP repeated this study in HSE06 with its own PAW files, from the same structures of r²SCAN's, which it relaxed. It shares the host's gap, the step from the supercell's k-point to the valence-band top, the permittivity and r²SCAN's changes in a larger supercell. It tried only the spins that r²SCAN had, and made no search for a lower state.", "levels_above_valence_band": {"(+2/+1)": {"dft_eV": 0.74, "VASP_eV": 0.73, "difference_as_percent_of_the_gap": -0.3}, "(+1/0)": {"dft_eV": 1.07, "VASP_eV": 1.07, "difference_as_percent_of_the_gap": 0.3}}, "formation_energy_from_the_elements_in_mid_gap": {"dft_eV": 3.07, "VASP_eV": 3.09, "difference_as_percent": 0.7}}}, "DD-RSH-CAM": {"method": {"name": "DD-RSH-CAM supercell at one k-point, with the atoms relaxed from where r²SCAN left them after a search in PBEsol, and corrected for its size, with r²SCAN's changes of energy in a larger supercell of 128 atoms at four k-points", "program": "Our DFT code, after the semilocal runs in VASP 6.6.1, with our own scripts for the search, the relaxations and the size correction", "known_error": "As it's run here, against 16 measured levels of s and p elements on a site (13 in Si or Ge), this method was 0.10 eV off on average, or 10% of the gap (42% at worst), and mostly too high, where guessing mid-gap is 31% off. That passed our mark. It gave no value for 2 more. The tests of the method as it's run here weren't blind: the calculation, and our rules for which values count, were refined after results on those cases had been seen, though nothing was fitted to them."}, "values": {"host_band_gap_eV": 1.71, "stable_charges": [2, 1, 0, -1], "transition_levels": [{"charges": "+2/+1", "above_valence_band_eV": 0.74, "below_conduction_band_eV": 0.97}, {"charges": "+1/0", "above_valence_band_eV": 1.07, "below_conduction_band_eV": 0.64}, {"charges": "0/-1", "above_valence_band_eV": 1.62, "below_conduction_band_eV": 0.09}]}, "second_code": {"method": "For a random sample, VASP repeated this study in DD-RSH-CAM with its own PAW files, from the same structures of r²SCAN's, which it relaxed. It shares the host's gap, the step from the supercell's k-point to the valence-band top, the permittivity and r²SCAN's changes in a larger supercell. It tried only the spins that r²SCAN had, and made no search for a lower state."}}}, "formation_energy_from_the_elements_in_mid_gap": {"about": "The guest comes from its element at 0 K, and any atom that it replaces returns to its own, so no compound limits their chemical potentials. The Fermi level is in the middle of HSE06's gap, and each method has its own lowest charge there. The elements have r²SCAN's structures and magnetic orders in each method, but for weak moments and moves worth under 0.05 eV, and any change that r²SCAN found in a larger supercell is added in each. Unless it's noted otherwise, the r²SCAN and rev-vdW-DF2 values are VASP's, shifted by our DFT code's difference from it on single points in r²SCAN. The HSE06 value comes from the same code and supercells as its levels, with no dispersion forces. The rev-vdW-DF2 value comes from single points in VASP on r²SCAN's structures and spins, at each charge within 0.5 eV of the lowest in r²SCAN. HSE06's and rev-vdW-DF2's formation energies haven't been checked against measurements.", "r²SCAN": {"program": "VASP, shifted towards our DFT code", "charge": 1, "energy_eV": 3.05}, "HSE06": {"program": "our DFT code", "charge": 1, "energy_eV": 3.07, "by_charge_with_fermi_level_at_valence_band_top_eV": {"+2": 1.59, "+1": 2.33, "0": 3.39}}, "rev-vdW-DF2": {"program": "VASP, shifted towards our DFT code", "charge": 1, "energy_eV": 2.67}, "agreement": {"on_the_sign": "they agree", "spread_eV": 0.4, "spread_as_percent_of_the_mean_size": 14}}, "explaining_quantities": {"about": "These are for the first supercell, and the charges that came out stable, except those whose energy is only an estimate. Each functional relaxes from the last one's structure, and stops once it's predicted to gain under 8 meV more (16 in r²SCAN, after its first step), so distances may be a few hundredths of an Å off its own minimum, or still the last one's. One k-point can split bonds that should be equal, by as much as 6% for a soft centre in a narrow gap, and so a splitting of that size doesn't show a real distortion. A guest's move off its site may be false too. Orbitals are Kohn–Sham ones at the supercell's one k-point, which misses the band edges, and count from that functional's own valence-band top with no correction for the cell's charge, so they aren't transition levels. The nearest atoms needn't all be bonded.", "host_band_edges_on_r²SCAN's_structure_with_the_mean_potentials_aligned": {"r²SCAN": {"valence_band_top_eV": 0.0, "conduction_band_bottom_eV": 1.06}, "HSE06": {"valence_band_top_eV": -0.17, "conduction_band_bottom_eV": 1.31}}, "host_static_permittivity_in_r²SCAN_principal_values": [13.1, 13.1, 13.1], "r²SCAN": {"moments_and_shares": "within VASP's atomic spheres", "nearest_atoms_of_the_replaced_atom_Å": {"As": [2.45, 2.45, 2.45, 2.45]}, "by_charge": {"+2": {"no_atom_moved_in_this_functional": true, "nearest_atoms_Å": {"As": [2.38, 2.39, 2.39, 2.39]}, "guest_off_its_site_Å": 0.02, "largest_move_of_a_host_atom_Å": 0.07, "the_cell's_moment_μB": 0, "highest_filled_orbital": {"eV": -0.28, "percent_on_the_guest": 0}, "lowest_empty_orbital": {"eV": 0.84, "percent_on_the_guest": 18}}, "+1": {"no_atom_moved_in_this_functional": true, "nearest_atoms_Å": {"As": [2.41, 2.44, 2.44, 2.44]}, "guest_off_its_site_Å": 0.05, "largest_move_of_a_host_atom_Å": 0.1, "the_cell's_moment_μB": 1, "moment_on_the_guest_μB": 0.11, "highest_filled_orbital": {"eV": 0.56, "percent_on_the_guest": 19}, "lowest_empty_orbital": {"eV": 0.98, "percent_on_the_guest": 18}}, "0": {"nearest_atoms_Å": {"As": [2.44, 2.5, 2.5, 2.5]}, "guest_off_its_site_Å": 0.17, "largest_move_of_a_host_atom_Å": 0.18, "the_cell's_moment_μB": 0, "highest_filled_orbital": {"eV": 0.66, "percent_on_the_guest": 18}, "lowest_empty_orbital": {"eV": 1.6, "percent_on_the_guest": 2}}}}, "HSE06": {"moments_and_shares": "Hirshfeld's and Voronoi's, in our DFT code", "nearest_atoms_of_the_replaced_atom_Å": {"As": [2.45, 2.45, 2.45, 2.45]}, "by_charge": {"+2": {"nearest_atoms_Å": {"As": [2.38, 2.38, 2.38, 2.38]}, "guest_off_its_site_Å": 0.01, "largest_move_of_a_host_atom_Å": 0.08, "the_cell's_moment_μB": 0, "highest_filled_orbital": {"eV": -0.31, "percent_on_the_guest": 1}, "lowest_empty_orbital": {"eV": 1.28, "percent_on_the_guest": 13}}, "+1": {"no_atom_moved_in_this_functional": true, "nearest_atoms_Å": {"As": [2.41, 2.44, 2.44, 2.44]}, "guest_off_its_site_Å": 0.05, "largest_move_of_a_host_atom_Å": 0.1, "the_cell's_moment_μB": 1, "moment_on_the_guest_μB": 0.13, "highest_filled_orbital": {"eV": 0.69, "percent_on_the_guest": 14}, "lowest_empty_orbital": {"eV": 1.35, "percent_on_the_guest": 12}}, "0": {"nearest_atoms_Å": {"As": [2.43, 2.5, 2.5, 2.5]}, "guest_off_its_site_Å": 0.18, "largest_move_of_a_host_atom_Å": 0.2, "the_cell's_moment_μB": 0, "highest_filled_orbital": {"eV": 0.76, "percent_on_the_guest": 14}, "lowest_empty_orbital": {"eV": 2.02, "percent_on_the_guest": 2}}}}, "DD-RSH-CAM": {"moments_and_shares": "Hirshfeld's and Voronoi's, in our DFT code", "nearest_atoms_of_the_replaced_atom_Å": {"As": [2.44, 2.44, 2.44, 2.44]}, "by_charge": {"+2": {"no_atom_moved_in_this_functional": true, "nearest_atoms_Å": {"As": [2.38, 2.38, 2.38, 2.38]}, "guest_off_its_site_Å": 0.02, "largest_move_of_a_host_atom_Å": 0.07, "the_cell's_moment_μB": 0, "highest_filled_orbital": {"eV": -0.31, "percent_on_the_guest": 1}, "lowest_empty_orbital": {"eV": 1.29, "percent_on_the_guest": 13}}, "+1": {"no_atom_moved_in_this_functional": true, "nearest_atoms_Å": {"As": [2.4, 2.43, 2.44, 2.44]}, "guest_off_its_site_Å": 0.05, "largest_move_of_a_host_atom_Å": 0.1, "the_cell's_moment_μB": 1, "moment_on_the_guest_μB": 0.13, "highest_filled_orbital": {"eV": 0.66, "percent_on_the_guest": 14}, "lowest_empty_orbital": {"eV": 1.38, "percent_on_the_guest": 12}}, "0": {"nearest_atoms_Å": {"As": [2.42, 2.49, 2.49, 2.49]}, "guest_off_its_site_Å": 0.18, "largest_move_of_a_host_atom_Å": 0.21, "the_cell's_moment_μB": 0, "highest_filled_orbital": {"eV": 0.74, "percent_on_the_guest": 14}, "lowest_empty_orbital": {"eV": 2.13, "percent_on_the_guest": 2}}, "-1": {"nearest_atoms_Å": {"As": [2.4, 2.41, 2.41], "Ga": [3.2]}, "guest_off_its_site_Å": 1.1, "largest_move_of_a_host_atom_Å": 0.31, "the_cell's_moment_μB": 1, "moment_on_the_guest_μB": 0.34, "highest_filled_orbital": {"eV": 1.1, "percent_on_the_guest": 24}, "lowest_empty_orbital": {"eV": 2.04, "percent_on_the_guest": 16}}}}}, "structure": {"host": {"relaxed_in": "r²SCAN", "relaxed_by": "our DFT code", "cell": {"a": 11.34}, "sites": [["Ga", "4a", 0, 0, 0], ["Ga", "24g", 0.0002, 0.25, 0.25], ["Al", "4b", 0.5, 0.5, 0.5], ["As", "16e", 0.3751, 0.3751, 0.3751], ["As", "16e", 0.875, 0.875, 0.875]], "starting_structure": "an ordered model of a disordered alloy, made by putting other elements into a structure from the Materials Project or the Crystallography Open Database and relaxing it with the learned potential PET-OMat"}, "defect_in_r²SCAN": {"supercell_vectors_Å": [[0.0, 11.34, 0.0], [-11.34, 0.0, 0.0], [0.0, 0.0, 11.34]], "the_16_nearest_atoms_from_the_guest_by_charge_Å": {"+2": [["As", 1.38, 1.38, -1.38], ["As", -1.39, 1.36, 1.39], ["As", -1.39, -1.39, -1.36], ["As", 1.37, -1.39, 1.39], ["Ga", -2.84, 0.05, -2.83], ["Ga", -2.84, 2.83, -0.05], ["Ga", 0.05, 2.83, 2.84], ["Ga", 2.83, 0.05, 2.84], ["Ga", 2.83, -2.84, -0.05], ["Ga", 0.05, -2.84, -2.83], ["Ga", -0.06, 2.84, -2.84], ["Ga", 2.84, -0.05, -2.84], ["Ga", 2.84, 2.84, 0.06], ["Ga", -2.85, -2.85, 0.07], ["Ga", -0.07, -2.85, 2.85], ["Ga", -2.85, -0.07, 2.85]], "+1": [["As", 1.39, 1.39, -1.39], ["As", -1.36, -1.36, -1.5], ["As", -1.36, 1.5, 1.36], ["As", 1.5, -1.36, 1.36], ["Ga", -2.79, -2.79, -0.03], ["Ga", 0.03, -2.79, 2.79], ["Ga", -2.79, 0.03, 2.79], ["Ga", 2.9, 0.07, 2.82], ["Ga", -2.82, 0.07, -2.9], ["Ga", 0.07, -2.82, -2.9], ["Ga", 2.9, -2.82, -0.07], ["Ga", 0.07, 2.9, 2.82], ["Ga", -2.82, 2.9, -0.07], ["Ga", 2.86, -0.01, -2.86], ["Ga", 2.86, 2.86, 0.02], ["Ga", -0.02, 2.86, -2.86]], "0": [["As", 1.41, 1.41, -1.41], ["As", -1.32, -1.31, -1.68], ["As", -1.31, 1.68, 1.32], ["As", 1.68, -1.31, 1.32], ["Ga", -2.7, 0.17, 2.7], ["Ga", 0.17, -2.7, 2.7], ["Ga", -2.7, -2.7, -0.16], ["Ga", 0.11, -2.76, -3.0], ["Ga", 3.0, -2.76, -0.11], ["Ga", -2.76, 3.01, -0.11], ["Ga", 3.0, 0.11, 2.77], ["Ga", -2.77, 0.11, -3.0], ["Ga", 0.11, 3.01, 2.77], ["Ga", 2.89, 2.89, -0.04], ["Ga", 0.04, 2.89, -2.9], ["Ga", 2.9, 0.04, -2.9]]}}}, "notes": {"on all the methods": ["Charges from +2 to −2 were calculated, in a supercell of 64 atoms whose images lie 11.3 Å apart. There, at one mean-value k-point, away from Γ, VASP relaxed 48 defect structures with PBEsol, and then, with r²SCAN, the best at each charge that the defect held. A relaxation stops, often at its first step in the second functional, once it is predicted to gain under 4 meV more in the first or 8 meV in the second (16 after its first step), and that gain is counted. One that runs out of steps may have up to 50 meV left. The size correction (after Kumagai and Oba) uses a static permittivity of 13.1. Of the structures in PBEsol, 24 began from random distortions, at charges of +2, +1, 0 and −1, and five of these came to no usable end. Where PBEsol left other forms near the best there, the lowest few were relaxed in r²SCAN too. Last, three in PBEsol began from the best structure of a nearby charge. That stage, with its finds carried to nearby charges, lowered the first supercell's own state by 0.40 eV at −1.", "Only the nearest neighbours are listed, so longer bonds may be left out.", "Every value leaves out spin–orbit coupling, which in r²SCAN narrows the host's gap by 0.10 eV (10%).", "The host was relaxed with its symmetry kept. On a coarser k-mesh that both codes took, VASP's gap with the supercell's PAW files differs from our DFT code's in HSE06 by −0.015 eV (−1.0%), and in DD-RSH-CAM by −0.066 eV (−3.8%). The conduction-band bottom is set by our DFT code's gap, so depths below it from VASP's cells would change by as much against VASP's own.", "DD-RSH-CAM's share of exact exchange comes from the electronic permittivity in r²SCAN, and wasn't made self-consistent. Fitted to the screening in the random-phase approximation on r²SCAN's bands, its inverse range is 1.20 Å⁻¹.", "The search can still miss a lower structure. In 91 settled defects of a random sample, twelve further random starting structures at each charge that they held lowered the least energy at some Fermi level by over 0.1 eV in 11, in r²SCAN's first supercell. The median of those falls was 0.4 eV (17% of the gap), and the largest 1.9 eV. Counting unstable charges too, 27 of 424 states fell by over 0.1 eV. This record's values include no such further random structures.", "At a charge of −1, the stage with random starts replaced the search's earlier state, for a gain of under 0.5 eV. That earlier state didn't go on to any larger supercell or hybrid, where it could be the lower. ", "To scale any error here, 0.1 eV is 6.7% of this crystal's gap in HSE06. The tests and other runs of ours that the methods' notes cite mostly used earlier builds of the programs."], "on r²SCAN": ["Aligned by the mean electrostatic potential, HSE06's valence-band top lies 0.17 eV below r²SCAN's, and its conduction-band bottom 0.25 eV above r²SCAN's, whose gap is 1.06 eV with the supercell's settings. Unless it is said below, a deep level stays put while those edges move, so its depth changes by that edge's shift.", "With r²SCAN, VASP also relaxed the states that are stable or nearly so in a larger supercell, of 128 atoms whose images lie 16.0 Å apart, and corrected them likewise. That changed their energies by +0.06 eV at +2, +0.10 eV at +1, +0.21 eV at 0 and +0.19 eV at −1. In that cell they and the perfect crystal were last relaxed with four k-points in place of one, which by itself changed their energies by up to 0.08 eV. The results include those changes, while the structures and the relaxation that follows a capture are the first cell's. Any other charge takes the change of the nearest one that was repeated. Counting from the valence-band top, the first cell alone gave (+2/+1) at 0.57 eV; (+1/0) at 0.90 eV. A still larger cell might move (+1/0) and the formation energy by up to as much again, either way.", "No negative state was found to be stable in the gap (though the crossing (0/−1) lies only 0.04 eV inside the conduction band).", "At a charge of +2, it has 4 As at 2.39 Å, where Al had 4 As at 2.45 Å. At a charge of +1, with one unpaired electron and 68% of the atoms' spin on one P and three As, it has 4 As at 2.41 to 2.44 Å, where Al had 4 As at 2.45 Å. At a charge of 0, it has 4 As at 2.44 to 2.50 Å, where Al had 4 As at 2.45 Å.", "These energies put the crystal 2 meV per atom above its competing phases of other formulas, which is within the functional's error, so it is taken as level with them, which narrows the chemical potentials' range or fixes them.", "At a charge of +2 the defect can capture an electron from the conduction-band bottom, which frees 0.87 eV. The atoms then move, by 2.3 amu^½ Å in mass-weighted distance, and give 0.20 eV to phonons, so the emission peaks at 0.67 eV. Of that relaxation, 0.02 eV is the correction for the cell's size, mostly for the ions' polarisation beyond it. The motion and its forces are only those within the cell. By the forces that set off that motion, the phonons' mean energy is 22 meV, and so the Huang–Rhys factor is 8.9. That makes the band 0.16 eV wide at half its height in the cold, and 0.25 eV at 300 K. The two states' parabolas cross 0.57 eV up, which is the classical barrier to capture without light. Any error in HSE06's gap passes into these energies. Stiff modes rule the phonons' mean energy, so the Huang–Rhys factor is a lower bound. In our tests of an earlier version of this method in GaN, emission peaks were 0.15 to 0.9 eV too low, or 4 to 26% of its gap.", "These numbers aren't settled, and are only for information. With the Fermi level at the valence-band top, the formation energy came out at 6.25 eV at a charge of −2.", "The chemical potentials rest on energies at 0 K in r²SCAN, by our DFT code, of the elements, the host and any competing phases, each relaxed within its symmetry and searched for lower magnetic states in small cells. Those phases were picked from lists of known and predicted crystals by earlier calculations and learned potentials' estimates, so one may have been missed. Unmeasured cells that seem to be only the host with a little of the guest weren't counted."], "on HSE06": ["Our DFT code then relaxed the perfect cell and five of the defect's structures in HSE06, on the same lattice. The perfect cell's atoms hardly moved. The valence-band top and the gap of 1.48 eV are HSE06's by our DFT code for the crystal's own cell, whose atoms were relaxed likewise, but on a k-mesh and with its symmetry kept. That hardly changed the gap.", "At each structure's end our DFT code searched for a lower electronic state, with the net spin free. The atoms were held in that search, so it can miss a state that is lower only once they have moved. For the states that count it found none more than 0.03 eV lower.", "With r²SCAN, VASP also relaxed the states that are stable or nearly so in a larger supercell, of 128 atoms whose images lie 16.0 Å apart, and corrected them likewise. That changed their energies by +0.06 eV at +2, +0.10 eV at +1, +0.21 eV at 0 and +0.19 eV at −1. In that cell they and the perfect crystal were last relaxed with four k-points in place of one, which by itself changed their energies by up to 0.08 eV. HSE06 wasn't run in that cell, and its energies at those charges are given the same changes. A still larger cell might move a level by up to as much again, either way. Any other charge takes the change of the nearest one that was repeated.", "As the Fermi level rises through the gap, the defect's charge goes from +2 to +1, then 0. (+2/+1) lies 0.74 eV above the valence-band top and 0.75 eV below the conduction-band bottom. (+1/0) lies 1.07 eV above the valence-band top and 0.42 eV below the conduction-band bottom. No negative state was found to be stable in the gap (though the crossing (0/−1) lies only 0.09 eV inside the conduction band).", "Counting from the valence-band top, the study from r²SCAN's energies, in the same gap, has (+2/+1) at 0.61 eV; (+1/0) at 1.00 eV.", "At a charge of +2, it has 4 As at 2.38 Å, where Al had 4 As at 2.45 Å. At a charge of +1, with one unpaired electron and 58% of the atoms' spin on three As and one P, it has 4 As at 2.41 to 2.44 Å, where Al had 4 As at 2.45 Å. At a charge of 0, it has 4 As at 2.43 to 2.50 Å, where Al had 4 As at 2.45 Å.", "At a charge of −2 it can rearrange, but the best such structure that was found misses being stable by 0.59 eV where it comes nearest: it has 3 As at 2.37 to 2.43 Å, where Al had 4 As at 2.45 Å (of which 1 As is now 3.09 Å away), and lies 0.9 Å off the site.", "The defect's own relaxation in HSE06 gained 0.00 eV at +2, 0.00 eV at +1, 0.00 eV at 0, 0.01 eV at −1 and 0.04 eV at −2.", "At a charge of +2 the defect can capture an electron from the conduction-band bottom, which frees 0.75 eV. The atoms then move, by 2.3 amu^½ Å in mass-weighted distance, and give 0.20 eV to phonons, so the emission peaks at 0.54 eV. Of that relaxation, 0.02 eV is the correction for the cell's size, mostly for the ions' polarisation beyond it. The motion and its forces are only those within the cell. By the forces that set off that motion, the phonons' mean energy is 23 meV, and so the Huang–Rhys factor is 8.6. That makes the band 0.16 eV wide at half its height in the cold, and 0.25 eV at 300 K. The two states' parabolas cross 0.37 eV up, which is the classical barrier to capture without light. Any error in HSE06's gap passes into these energies. Stiff modes rule the phonons' mean energy, so the Huang–Rhys factor is a lower bound. This hybrid's light, as it's calculated here, wasn't checked against measurement."], "on DD-RSH-CAM": ["Our DFT code then relaxed the perfect cell and five of the defect's structures in DD-RSH-CAM, on the same lattice. The perfect cell's atoms moved by up to 0.01 Å, which gained 0.00 eV, and the defect's structures were given the same moves beforehand. The valence-band top and the gap of 1.71 eV are DD-RSH-CAM's by our DFT code for the crystal's own cell, whose atoms were relaxed likewise, but on a k-mesh and with its symmetry kept. That hardly changed the gap. DD-RSH-CAM's share of exact exchange falls from 100% at short range to 9% at long range, which is the inverse of the crystal's electronic permittivity, and is half way between at 0.4 Å.", "At each structure's end our DFT code searched for a lower electronic state, with the net spin free. The atoms were held in that search, so it can miss a state that is lower only once they have moved. For the states that count it found none more than 0.03 eV lower.", "With r²SCAN, VASP also relaxed the states that are stable or nearly so in a larger supercell, of 128 atoms whose images lie 16.0 Å apart, and corrected them likewise. That changed their energies by +0.06 eV at +2, +0.10 eV at +1, +0.21 eV at 0 and +0.19 eV at −1. In that cell they and the perfect crystal were last relaxed with four k-points in place of one, which by itself changed their energies by up to 0.08 eV. DD-RSH-CAM wasn't run in that cell, and its energies at those charges are given the same changes. A still larger cell might move a level by up to as much again, either way. Any other charge takes the change of the nearest one that was repeated.", "As the Fermi level rises through the gap, the defect's charge goes from +2 to +1, then 0, then −1. (+2/+1) lies 0.74 eV above the valence-band top and 0.97 eV below the conduction-band bottom. (+1/0) lies 1.07 eV above the valence-band top and 0.64 eV below the conduction-band bottom. (0/−1) lies 1.62 eV above the valence-band top and 0.09 eV below the conduction-band bottom.", "Counting from the valence-band top, the study from r²SCAN's energies, in HSE06's gap of 1.5 eV, has (+2/+1) at 0.61 eV; (+1/0) at 1.00 eV. That puts (+2/+1) 0.87 eV and (+1/0) 0.48 eV below HSE06's conduction-band bottom.", "At a charge of +2, it has 4 As at 2.38 Å, where Al had 4 As at 2.44 Å. At a charge of +1, with one unpaired electron and 58% of the atoms' spin on three As and one P, it has 4 As at 2.40 to 2.44 Å, where Al had 4 As at 2.44 Å. At a charge of 0, it has 4 As at 2.42 to 2.49 Å, where Al had 4 As at 2.44 Å. At a charge of −1, with one unpaired electron and 34% of the atoms' spin on one P, it has 3 As at 2.41 Å, where Al had 4 As at 2.44 Å (of which 1 As is now 3.24 Å away), and lies 1.1 Å off the site.", "The defect's own relaxation in DD-RSH-CAM gained 0.00 eV at +2, 0.00 eV at +1, 0.01 eV at 0, 0.02 eV at −1 and 0.06 eV at −2.", "At a charge of +2 the defect can capture an electron from the conduction-band bottom, which frees 0.97 eV. The atoms then move, by 2.3 amu^½ Å in mass-weighted distance, and give 0.18 eV to phonons, so the emission peaks at 0.79 eV. Of that relaxation, 0.03 eV is the correction for the cell's size, mostly for the ions' polarisation beyond it. The motion and its forces are only those within the cell. By the forces that set off that motion, the phonons' mean energy is 23 meV, and so the Huang–Rhys factor is 7.9. That makes the band 0.15 eV wide at half its height in the cold, and 0.23 eV at 300 K. The two states' parabolas cross 0.88 eV up, which is the classical barrier to capture without light. Any error in DD-RSH-CAM's gap passes into these energies. Stiff modes rule the phonons' mean energy, so the Huang–Rhys factor is a lower bound. This hybrid's light, as it's calculated here, wasn't checked against measurement.", "The level (0/−1) lies so near the conduction-band bottom that the charge −1 may not be stable."]}, "run_times": ["HSE06 single point, with a search for lower states, in our DFT code, 2 runs (64 atoms): 180 to 671 s each on 8 vCPUs (AMD EPYC, Intel Xeon).", "HSE06 relaxation, with a search for lower states, in our DFT code, 7 runs (64 atoms): 117 to 832 s each on 8 vCPUs (AMD EPYC, Intel Xeon).", "HSE06 band edges of the host in our DFT code, 2 runs (16 atoms): 17 to 40 s each on 16 vCPUs (AMD EPYC, Intel Xeon).", "HSE06 relaxation of the host's own cell in our DFT code (16 atoms): 37 s on 16 vCPUs (Intel Xeon).", "DD-RSH-CAM single point, with a search for lower states, in our DFT code, 2 runs (64 atoms): 259 to 520 s each on 8 vCPUs (AMD EPYC, Intel Xeon).", "DD-RSH-CAM relaxation, with a search for lower states, in our DFT code, 7 runs (64 atoms): 169 to 2,757 s each on 8 vCPUs (AMD EPYC, Intel Xeon).", "DD-RSH-CAM band edges of the host in our DFT code (16 atoms): 20 s on 16 vCPUs (AMD EPYC).", "DD-RSH-CAM relaxation of the host's own cell in our DFT code (16 atoms): 61 s on 8 vCPUs (AMD EPYC).", "DD-RSH-CAM band edges of the host in our DFT code (16 atoms): 48 s on 8 vCPUs (AMD EPYC).", "HSE06 single point of a reference in our DFT code, 2 runs (1 to 4 atoms): 9 to 11 s each on 8 vCPUs (AMD EPYC).", "r²SCAN single point, with a search for lower states, in our DFT code, 4 runs (64 atoms): 52 to 362 s each on 8 vCPUs (AMD EPYC, Intel Xeon).", "r²SCAN single point of a reference in our DFT code, 2 runs (1 to 4 atoms): 2 to 3 s each on 8 vCPUs (AMD EPYC).", "G₀W₀ of the host in our DFT code (16 atoms): 36 s on 16 vCPUs (Intel Xeon).", "G₀W₀ of a doped supercell in our DFT code, 2 runs (64 atoms): 86 to 107 s each on 16 vCPUs (AMD EPYC, Intel Xeon)."]}